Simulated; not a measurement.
{"formula": "RbKZn2Br6", "space_group": "C2/c", "property": "Bader charges", "method": {"name": "r²SCAN+rVV10, with Bader's analysis of the density", "program": "our DFT code", "known_error": "In our tests on over 100 crystals, our DFT code's and VASP's mean charges of an element differed by 0.01 e in the median, and by about 0.3 e at most, in perchlorates, where our DFT code's match a calculation with all the electrons."}, "notes": ["A Bader charge is not an oxidation state: in a salt it's usually smaller, and in an alloy it also counts how the atoms share the space.", "Our own script averages the atoms' charges, and gives any maximum of the density on a bond between two like atoms of a non-metal or metalloid to those atoms.", "The remaining notes are on the crystal's structure and ground state.", "The gap of a halide in r²SCAN+rVV10 is typically 25 to 35% too narrow, by our tests."], "caution": "The crystal's structure or ground state is in some doubt; see the notes after the results.", "structure": {"cell": {"a": 11.375, "b": 12.679, "c": 9.896, "beta": 96.02}, "sites": [["Rb", "4e", 0, 0.0958, 0.25], ["K", "4e", 0, 0.5692, 0.25], ["Zn", "8f", 0.1895, 0.3594, 0.4672], ["Br", "8f", 0.0185, 0.3511, 0.0648], ["Br", "8f", 0.1996, -0.0154, 0.5243], ["Br", "8f", 0.2319, 0.2667, 0.6915]], "relaxed_in": "r²SCAN+rVV10", "starting_structure": "a calculated one from the Alexandria database"}, "values": {"mean_charges_e": {"Rb": 0.87, "K": 0.86, "Zn": 0.99, "Br": -0.62}, "mean_basin_volumes_Å3": {"Rb": 29.6, "K": 22.6, "Zn": 13.7, "Br": 41.0}}, "ground_state": {"method": "r²SCAN+rVV10", "program": "our DFT code", "energy_above_hull_meV_per_atom": 50, "magnetic_order": "none"}, "notes_on_the_results": {"notes": ["The basins leave out 8% of the cell, where the density is under 0.001 electrons per bohr³.", "The remaining notes are on the crystal's structure and ground state.", "The crystal's relaxation moved far from the starting structure."]}, "run_times": {"this_property": ["Our DFT code, r²SCAN+rVV10 single point with Bader charges (20 atoms, 63 k-points): 24 s on 16 vCPUs (Intel Xeon)."]}}